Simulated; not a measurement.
{"formula": "AgGe2BO6", "space_group": "C2/c", "property": "orbital make-up of the electronic states", "method": {"name": "r²SCAN, with Löwdin's projections of the states", "program": "our DFT code", "known_error": "In our tests on 61 crystals, our DFT code and VASP agreed within 0.05 eV on a centre and 1 point on a share nine times in ten, but another choice of orbitals often changes a share by 10 to 60% of itself, and typically moves a centre by 0.1 eV, or by 0.3 for an early metal's d and 0.7 for a metal's p."}, "notes": ["Our DFT code projects the states on free atoms' orbitals, made orthogonal by Löwdin's method, and our own script averages over energy, so counts and shares are approximate.", "A shell's centre is the mean energy of the middle 80% of its filled states, over all its element's atoms, and its marks are the means around their 10% and 90% points. Its count includes its share of the bonds, so a formally empty shell has one too.", "What a shell has below the lowest energy that is counted, as in the 2s bands of N, O and F, is left out, so its count can be short.", "Energies are from the valence-band top, and states are counted down to −12 eV, or −17 for Ge 4s. A shell may have gaps between its marks, so its centre is a mean and needn't be a level. Weight in a distant band can pull a mark far out, and the centre too.", "The shares of the highest filled and the lowest empty state are means over any states that are degenerate with them. Those within 0.3 eV can differ, since a flatter band nearby can outweigh that state.", "The remaining notes are on the crystal's structure and ground state.", "r²SCAN puts Cu's and Ag's filled d levels too high, so such a compound's gap is typically 0.8 to 1.5 eV too narrow, and can close."], "caution": "Some of these results are doubtful; see the notes after them.", "values": {"filled_shells": {"Ag 4d": {"electrons_per_atom": 9.9, "centre_eV": -1.31, "lower_mark_eV": -3.1, "upper_mark_eV": -0.2}, "Ge 4s": {"electrons_per_atom": 0.5, "centre_eV": -9.31, "lower_mark_eV": -10.6, "upper_mark_eV": -5.8}, "Ge 4p": {"electrons_per_atom": 1.0, "centre_eV": -5.82, "lower_mark_eV": -8.1, "upper_mark_eV": -3.1}, "B 2p": {"electrons_per_atom": 1.0, "centre_eV": -6.44, "lower_mark_eV": -8.7, "upper_mark_eV": -4.1}, "O 2p": {"electrons_per_atom": 5.0, "centre_eV": -3.97, "lower_mark_eV": -8.0, "upper_mark_eV": -1.7}}, "shares_within_0.3_eV_of_the_valence_band_top_percent": {"Ag 4d": 62, "O 2p": 31, "Ge 4p": 1, "the rest": 5}, "shares_within_0.3_eV_of_the_conduction_band_bottom_percent": {"Ge 4s": 29, "O 2p": 9, "Ge 4p": 2, "Ag 4d": 2, "the rest": 58}, "shares_of_the_highest_filled_state_percent": {"Ag 4d": 62, "O 2p": 31, "Ge 4p": 1, "the rest": 5}, "shares_of_the_lowest_empty_state_percent": {"Ge 4s": 30, "O 2p": 6, "Ag 4d": 2, "Ge 4p": 1, "the rest": 61}}, "structure": {"cell": {"a": 10.079, "b": 10.261, "c": 5.72, "beta": 121.53}, "sites": [["Ag", "4e", 0, 0.1352, 0.25], ["Ge", "8f", 0.1961, 0.4148, 0.0694], ["B", "4e", 0, 0.8028, 0.25], ["O", "8f", 0.0916, 0.2707, 0.0045], ["O", "8f", 0.1039, 0.111, 0.7063], ["O", "8f", 0.1477, 0.4788, 0.7518]], "relaxed_in": "r²SCAN", "starting_structure": "a calculated one from the Alexandria database"}, "ground_state": {"method": "r²SCAN", "program": "our DFT code", "energy_above_hull_meV_per_atom": 60, "magnetic_order": "none"}, "notes_on_the_results": {"notes": ["The rest of the states lies in shells that aren't named, such as most elements' outer s, or in no orbital, as between the atoms. At the conduction-band bottom it is so large that the named shells are a poor description. Most metals' empty p shells aren't projected on, so their neighbours' counts and shares take in part of that weight."]}, "run_times": {"this_property": ["Our DFT code, r²SCAN single point with density of states (20 atoms, 80 k-points, 972-point k-mesh for the density of states): 41 s on 16 vCPUs (AMD EPYC)."]}}